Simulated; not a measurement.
{"material": "amorphous LaYO₃ on 4H-SiC", "family": "amorphous insulators on GaN and silicon carbide", "design": {"channel": "4H-SiC", "host": "Y", "guest": "La", "share": 0.5, "nitrogen": 0}, "what": "one periodic stack of partly crystallised LaYO₃ and 4H-SiC(0001), with two interfaces", "formula": "La18Y18C120H24O66Si120", "method": "Quenched from the melt with the learned potential PET-MAD, and partly relaxed in r²SCAN with the channel's inner planes held. The barriers use this stack's line-up, HSE06 edges for the channel, and dielectric-dependent PBE0 edges for the vibrating glass. The channel is two mirrored halves, whose backs are capped with hydrogen and face each other across a gap.", "check_against_measurements": {"summary": "Barriers for holes were compared with 18 photoemission values from three groups, mostly of simple oxides on GaN. A change of insulator within one group's values was 0.63 eV off, against 1.03 eV for predicting no change, but among the metal oxides alone it was hardly better than predicting no change. Barriers for electrons failed the same check (1.6 eV off, no better than no change), and oxynitrides, the interface's own dipole and the other properties are unchecked.", "properties": {"barrier for holes": {"bar": "missed, with an error in a change of 0.63 eV, where 0.5 was allowed and predicting no change gives 1.03", "least_change_taken_as_resolved": "0.65 eV"}}, "failed": {"barrier for electrons": "an error in a change of 1.63 eV, against a bar of 0.50 and 1.60 for predicting no change"}}, "known_limit": "Against 12 measured cases on GaN and SiC, ten of this method's conduction edges were within about 0.8 eV, as often high as low. MgO's was about 3 eV too low, and that of an oxide of Al and Ti 1.5 eV too high. So a change in the barrier for electrons between insulators was no better than predicting none.", "caveats": ["By our own rule, a cell is partly crystallised if its cations' strongest Bragg peak is over half a perfect crystal's. Glassy ones have 0.15 to 0.4 of it, and some lie between.", "The hybrid's gaps of these glasses can miss those of real films by about 2 eV either way. Silica's is 9.9 eV against a measured 8.9 (Afanas'ev and Stesmans, 2000), and MgO's barriers on GaN are 2.3 eV for holes and 0.1 for electrons, against a measured 1.2 and 2.8 (Supardan and colleagues, 2019)."], "caution": "Some of these results are doubtful; see the notes after them.", "quench_ps": 13.8, "partly_crystallised": true, "strongest_bragg_peak_of_the_cations": 0.529, "barriers_ev": {"electrons": -0.128, "holes": 2.377}, "r2scan_gap_at_one_k_point_ev": 1.536, "largest_force_left_ev_angstrom": 0.101, "structure_from_learned_potential": {"lattice_angstrom": [[9.228, 5.328, 0.0], [-9.228, 5.328, 0.0], [0.0, 0.0, 46.021]], "sites_fractional": [["Si", 0.0018, 0.5029, 0.5962], ["Si", 0.1657, 0.8341, 0.5896], ["Si", 0.0041, 0.0009, 0.5962], ["Si", 0.1665, 0.3364, 0.5965], ["Si", 0.3361, 0.6725, 0.5943], ["Si", 0.3342, 0.1717, 0.5948], ["Si", 0.4998, 0.5041, 0.5969], ["Si", 0.6651, 0.8379, 0.5953], ["Si", 0.4931, 0.9992, 0.5952], ["Si", 0.6678, 0.3371, 0.5981], ["Si", 0.8307, 0.668, 0.5968], ["Si", 0.8309, 0.1659, 0.5981], ["C", 0.167, 0.6681, 0.5807], ["C", 0.3307, 0.003, 0.5805], ["C", 0.1669, 0.1699, 0.5819], ["C", 0.3332, 0.5022, 0.5821], ["C", 0.5004, 0.8378, 0.5806], ["C", 0.5019, 0.3378, 0.5824], ["C", 0.6659, 0.6695, 0.5823], ["C", 0.8362, 0.0025, 0.5826], ["C", 0.6647, 0.1675, 0.5834], ["C", 0.8339, 0.5025, 0.5827], ["C", 0.9977, 0.8328, 0.5815], ["C", 0.998, 0.3336, 0.5829], ["Si", 0.1664, 0.6663, 0.5399], ["Si", 0.3333, 0.0008, 0.5398], ["Si", 0.1665, 0.1677, 0.541], ["Si", 0.3335, 0.4999, 0.5411], ["Si", 0.5006, 0.8343, 0.5404], ["Si", 0.5008, 0.3347, 0.5414], ["Si", 0.6662, 0.6666, 0.5413], ["Si", 0.834, 0.001, 0.5414], ["Si", 0.6669, 0.1672, 0.5418], ["Si", 0.8328, 0.4998, 0.5416], ["Si", 0.9988, 0.8329, 0.5403], ["Si", 0.999, 0.3327, 0.5416], ["C", 0.1667, 0.5, 0.5272], ["C", 0.3333, 0.8333, 0.5272], ["C", 0.1667, 1.0, 0.5272], ["C", 0.3333, 0.3333, 0.5272], ["C", 0.5, 0.6667, 0.5272], ["C", 0.5, 0.1667, 0.5272], ["C", 0.6667, 0.5, 0.5272], ["C", 0.8333, 0.8333, 0.5272], ["C", 0.6667, 1.0, 0.5272], ["C", 0.8333, 0.3333, 0.5272], ["C", 0.0, 0.6667, 0.5272], ["C", 0.0, 0.1667, 0.5272], ["Si", 0.1667, 0.5, 0.486], ["Si", 0.3333, 0.8333, 0.486], ["Si", 0.1667, 1.0, 0.486], ["Si", 0.3333, 0.3333, 0.486], ["Si", 0.5, 0.6667, 0.486], ["Si", 0.5, 0.1667, 0.486], ["Si", 0.6667, 0.5, 0.486], ["Si", 0.8333, 0.8333, 0.486], ["Si", 0.6667, 1.0, 0.486], ["Si", 0.8333, 0.3333, 0.486], ["Si", 0.0, 0.6667, 0.486], ["Si", 0.0, 0.1667, 0.486], ["C", 0.1667, 0.6667, 0.4723], ["C", 0.3333, 0.0, 0.4723], ["C", 0.1667, 0.1667, 0.4723], ["C", 0.3333, 0.5, 0.4723], ["C", 0.5, 0.8333, 0.4723], ["C", 0.5, 0.3333, 0.4723], ["C", 0.6667, 0.6667, 0.4723], ["C", 0.8333, 0.0, 0.4723], ["C", 0.6667, 0.1667, 0.4723], ["C", 0.8333, 0.5, 0.4723], ["C", 0.0, 0.8333, 0.4723], ["C", 0.0, 0.3333, 0.4723], ["Si", 0.1667, 0.6667, 0.4313], ["Si", 0.3333, 0.0, 0.4313], ["Si", 0.1667, 0.1667, 0.4313], ["Si", 0.3333, 0.5, 0.4313], ["Si", 0.5, 0.8333, 0.4313], ["Si", 0.5, 0.3333, 0.4313], ["Si", 0.6667, 0.6667, 0.4313], ["Si", 0.8333, 0.0, 0.4313], ["Si", 0.6667, 0.1667, 0.4313], ["Si", 0.8333, 0.5, 0.4313], ["Si", 0.0, 0.8333, 0.4313], ["Si", 0.0, 0.3333, 0.4313], ["C", 1.0, 0.5, 0.4178], ["C", 0.1667, 0.8333, 0.4178], ["C", 0.0, 0.0, 0.4178], ["C", 0.1667, 0.3333, 0.4178], ["C", 0.3333, 0.6667, 0.4178], ["C", 0.3333, 0.1667, 0.4178], ["C", 0.5, 0.5, 0.4178], ["C", 0.6667, 0.8333, 0.4178], ["C", 0.5, 1.0, 0.4178], ["C", 0.6667, 0.3333, 0.4178], ["C", 0.8333, 0.6667, 0.4178], ["C", 0.8333, 0.1667, 0.4178], ["Si", 1.0, 0.5, 0.3766], ["Si", 0.1667, 0.8333, 0.3766], ["Si", 0.0, 0.0, 0.3766], ["Si", 0.1667, 0.3333, 0.3766], ["Si", 0.3333, 0.6667, 0.3766], ["Si", 0.3333, 0.1667, 0.3766], ["Si", 0.5, 0.5, 0.3766], ["Si", 0.6667, 0.8333, 0.3766], ["Si", 0.5, 1.0, 0.3766], ["Si", 0.6667, 0.3333, 0.3766], ["Si", 0.8333, 0.6667, 0.3766], ["Si", 0.8333, 0.1667, 0.3766], ["C", 0.1667, 0.6667, 0.3629], ["C", 0.3333, 0.0, 0.3629], ["C", 0.1667, 0.1667, 0.3629], ["C", 0.3333, 0.5, 0.3629], ["C", 0.5, 0.8333, 0.3629], ["C", 0.5, 0.3333, 0.3629], ["C", 0.6667, 0.6667, 0.3629], ["C", 0.8333, 0.0, 0.3629], ["C", 0.6667, 0.1667, 0.3629], ["C", 0.8333, 0.5, 0.3629], ["C", 0.0, 0.8333, 0.3629], ["C", 0.0, 0.3333, 0.3629], ["H", 0.1667, 0.6667, 0.3397], ["H", 0.3333, 0.0, 0.3397], ["H", 0.1667, 0.1667, 0.3397], ["H", 0.3333, 0.5, 0.3397], ["H", 0.5, 0.8333, 0.3397], ["H", 0.5, 0.3333, 0.3397], ["H", 0.6667, 0.6667, 0.3397], ["H", 0.8333, 0.0, 0.3397], ["H", 0.6667, 0.1667, 0.3397], ["H", 0.8333, 0.5, 0.3397], ["H", 0.0, 0.8333, 0.3397], ["H", 0.0, 0.3333, 0.3397], ["Si", 0.9985, 0.5071, 0.9998], ["Si", 0.1649, 0.8357, 0.9988], ["Si", 0.9955, 0.9963, 0.9992], ["Si", 0.1697, 0.3359, 0.9986], ["Si", 0.3314, 0.6722, 0.0006], ["Si", 0.3398, 0.1687, 0.9997], ["Si", 0.5, 0.4984, 0.9997], ["Si", 0.6592, 0.827, 0.0005], ["Si", 0.5054, 0.0034, 0.9996], ["Si", 0.6704, 0.3354, 0.9994], ["Si", 0.8278, 0.6667, 0.001], ["Si", 0.8356, 0.1698, 0.9981], ["C", 0.1649, 0.6705, 0.0137], ["C", 0.3346, 0.0001, 0.0128], ["C", 0.1668, 0.1661, 0.0119], ["C", 0.3336, 0.5023, 0.0127], ["C", 0.4991, 0.8351, 0.0143], ["C", 0.5022, 0.3343, 0.0137], ["C", 0.6623, 0.6646, 0.0146], ["C", 0.8303, 0.9991, 0.0123], ["C", 0.6707, 0.1694, 0.0132], ["C", 0.8326, 0.5023, 0.0141], ["C", 0.9986, 0.8337, 0.0134], ["C", 0.0023, 0.3373, 0.0119], ["Si", 0.1662, 0.6676, 0.0547], ["Si", 0.3335, 0.9998, 0.0543], ["Si", 0.1666, 0.1665, 0.054], ["Si", 0.3333, 0.5002, 0.0543], ["Si", 0.4999, 0.8338, 0.0549], ["Si", 0.5006, 0.3335, 0.0546], ["Si", 0.6656, 0.666, 0.0551], ["Si", 0.8326, 1.0, 0.0541], ["Si", 0.6676, 0.1671, 0.0543], ["Si", 0.8331, 0.5002, 0.0548], ["Si", 0.0001, 0.8336, 0.0546], ["Si", 0.0003, 0.334, 0.054], ["C", 0.1667, 0.5, 0.0683], ["C", 0.3333, 0.8333, 0.0683], ["C", 0.1667, 1.0, 0.0683], ["C", 0.3333, 0.3333, 0.0683], ["C", 0.5, 0.6667, 0.0683], ["C", 0.5, 0.1667, 0.0683], ["C", 0.6667, 0.5, 0.0683], ["C", 0.8333, 0.8333, 0.0683], ["C", 0.6667, 1.0, 0.0683], ["C", 0.8333, 0.3333, 0.0683], ["C", 0.0, 0.6667, 0.0683], ["C", 0.0, 0.1667, 0.0683], ["Si", 0.1667, 0.5, 0.1094], ["Si", 0.3333, 0.8333, 0.1094], ["Si", 0.1667, 1.0, 0.1094], ["Si", 0.3333, 0.3333, 0.1094], ["Si", 0.5, 0.6667, 0.1094], ["Si", 0.5, 0.1667, 0.1094], ["Si", 0.6667, 0.5, 0.1094], ["Si", 0.8333, 0.8333, 0.1094], ["Si", 0.6667, 1.0, 0.1094], ["Si", 0.8333, 0.3333, 0.1094], ["Si", 0.0, 0.6667, 0.1094], ["Si", 0.0, 0.1667, 0.1094], ["C", 0.1667, 0.6667, 0.1231], ["C", 0.3333, 0.0, 0.1231], ["C", 0.1667, 0.1667, 0.1231], ["C", 0.3333, 0.5, 0.1231], ["C", 0.5, 0.8333, 0.1231], ["C", 0.5, 0.3333, 0.1231], ["C", 0.6667, 0.6667, 0.1231], ["C", 0.8333, 0.0, 0.1231], ["C", 0.6667, 0.1667, 0.1231], ["C", 0.8333, 0.5, 0.1231], ["C", 0.0, 0.8333, 0.1231], ["C", 0.0, 0.3333, 0.1231], ["Si", 0.1667, 0.6667, 0.1641], ["Si", 0.3333, 0.0, 0.1641], ["Si", 0.1667, 0.1667, 0.1641], ["Si", 0.3333, 0.5, 0.1641], ["Si", 0.5, 0.8333, 0.1641], ["Si", 0.5, 0.3333, 0.1641], ["Si", 0.6667, 0.6667, 0.1641], ["Si", 0.8333, 0.0, 0.1641], ["Si", 0.6667, 0.1667, 0.1641], ["Si", 0.8333, 0.5, 0.1641], ["Si", 0.0, 0.8333, 0.1641], ["Si", 0.0, 0.3333, 0.1641], ["C", 1.0, 0.5, 0.1777], ["C", 0.1667, 0.8333, 0.1777], ["C", 0.0, 0.0, 0.1777], ["C", 0.1667, 0.3333, 0.1777], ["C", 0.3333, 0.6667, 0.1777], ["C", 0.3333, 0.1667, 0.1777], ["C", 0.5, 0.5, 0.1777], ["C", 0.6667, 0.8333, 0.1777], ["C", 0.5, 1.0, 0.1777], ["C", 0.6667, 0.3333, 0.1777], ["C", 0.8333, 0.6667, 0.1777], ["C", 0.8333, 0.1667, 0.1777], ["Si", 1.0, 0.5, 0.2188], ["Si", 0.1667, 0.8333, 0.2188], ["Si", 0.0, 0.0, 0.2188], ["Si", 0.1667, 0.3333, 0.2188], ["Si", 0.3333, 0.6667, 0.2188], ["Si", 0.3333, 0.1667, 0.2188], ["Si", 0.5, 0.5, 0.2188], ["Si", 0.6667, 0.8333, 0.2188], ["Si", 0.5, 1.0, 0.2188], ["Si", 0.6667, 0.3333, 0.2188], ["Si", 0.8333, 0.6667, 0.2188], ["Si", 0.8333, 0.1667, 0.2188], ["C", 0.1667, 0.6667, 0.2325], ["C", 0.3333, 0.0, 0.2325], ["C", 0.1667, 0.1667, 0.2325], ["C", 0.3333, 0.5, 0.2325], ["C", 0.5, 0.8333, 0.2325], ["C", 0.5, 0.3333, 0.2325], ["C", 0.6667, 0.6667, 0.2325], ["C", 0.8333, 0.0, 0.2325], ["C", 0.6667, 0.1667, 0.2325], ["C", 0.8333, 0.5, 0.2325], ["C", 0.0, 0.8333, 0.2325], ["C", 0.0, 0.3333, 0.2325], ["H", 0.1667, 0.6667, 0.2558], ["H", 0.3333, 0.0, 0.2558], ["H", 0.1667, 0.1667, 0.2558], ["H", 0.3333, 0.5, 0.2558], ["H", 0.5, 0.8333, 0.2558], ["H", 0.5, 0.3333, 0.2558], ["H", 0.6667, 0.6667, 0.2558], ["H", 0.8333, 0.0, 0.2558], ["H", 0.6667, 0.1667, 0.2558], ["H", 0.8333, 0.5, 0.2558], ["H", 0.0, 0.8333, 0.2558], ["H", 0.0, 0.3333, 0.2558], ["Y", 0.1077, 0.8213, 0.7315], ["O", 0.4827, 0.0845, 0.6857], ["Y", 0.6528, 0.7475, 0.7965], ["O", 0.5548, 0.1026, 0.8836], ["O", 0.134, 0.1202, 0.8515], ["O", 0.3358, 0.1916, 0.9043], ["La", 0.7618, 0.1551, 0.795], ["O", 0.2371, 0.6099, 0.9107], ["O", 0.8327, 0.6781, 0.632], ["O", 0.723, 0.532, 0.6886], ["La", 0.0912, 0.0749, 0.7974], ["Y", 0.5894, 0.9138, 0.8644], ["O", 0.8879, 0.647, 0.8503], ["O", 0.8487, 0.1737, 0.9621], ["La", 0.7889, 0.9697, 0.9327], ["La", 0.0144, 0.1434, 0.6649], ["O", 0.0224, 0.9939, 0.6311], ["O", 0.2976, 0.3061, 0.789], ["O", 0.7674, 0.3627, 0.8185], ["Y", 0.7306, 0.3169, 0.8667], ["O", 0.6314, 0.9747, 0.748], ["Y", 0.6817, 0.6087, 0.8738], ["O", 0.8152, 0.6709, 0.9658], ["La", 0.8406, 0.9778, 0.7344], ["O", 0.2217, 0.4444, 0.8494], ["O", 0.8364, 0.9623, 0.7889], ["La", 0.3515, 0.0536, 0.8613], ["O", 0.9872, 0.9882, 0.9629], ["O", 0.77, 0.1182, 0.8479], ["O", 0.9944, 0.5234, 0.9643], ["Y", 0.0057, 0.8756, 0.8629], ["O", 0.517, 0.3511, 0.8516], ["O", 0.3105, 0.8573, 0.7488], ["O", 0.6405, 0.8053, 0.965], ["O", 0.0135, 0.2232, 0.718], ["O", 0.0865, 0.8014, 0.6841], ["O", 0.7673, 0.2955, 0.7516], ["Y", 0.9939, 0.4125, 0.7341], ["O", 0.7338, 0.4657, 0.9028], ["O", 0.0224, 0.5199, 0.6309], ["Y", 0.0015, 0.2367, 0.8567], ["O", 0.4297, 0.704, 0.79], ["O", 0.3353, 0.6844, 0.6288], ["O", 0.0429, 0.5107, 0.6931], ["O", 0.1398, 0.8929, 0.8191], ["O", 0.3379, 0.1678, 0.6299], ["La", 0.3525, 0.8801, 0.9316], ["O", 0.3783, 0.8513, 0.8467], ["O", 0.4766, 0.7754, 0.6852], ["O", 0.7003, 0.5706, 0.7916], ["O", 0.4615, 0.9872, 0.6299], ["Y", 0.2662, 0.9848, 0.6607], ["O", 0.4937, 0.3093, 0.7444], ["La", 0.7097, 0.527, 0.7387], ["Y", 0.4506, 0.6331, 0.9353], ["O", 0.9569, 0.3951, 0.8798], ["O", 0.1772, 0.3339, 0.9621], ["O", 0.1655, 0.338, 0.632], ["La", 0.436, 0.715, 0.7349], ["Y", 0.9223, 0.5832, 0.6641], ["Y", 0.3288, 0.3438, 0.8726], ["La", 0.0259, 0.3841, 0.931], ["O", 0.0354, 0.1863, 0.9056], ["La", 0.9432, 0.6743, 0.9309], ["Y", 0.3163, 0.8413, 0.799], ["Y", 0.9149, 0.589, 0.8055], ["O", 0.4864, 0.084, 0.7967], ["O", 0.6538, 0.8446, 0.6302], ["O", 0.2402, 0.1485, 0.6862], ["O", 0.4031, 0.4761, 0.6964], ["La", 0.5233, 0.3217, 0.7998], ["O", 0.678, 0.3404, 0.9643], ["O", 0.8467, 0.8033, 0.8991], ["O", 0.3537, 0.1759, 0.9639], ["O", 0.515, 0.0039, 0.9643], ["O", 0.0127, 0.2611, 0.8061], ["O", 0.9594, 0.6208, 0.754], ["O", 0.4996, 0.5098, 0.6325], ["La", 0.2617, 0.2874, 0.7306], ["O", 0.215, 0.4843, 0.7502], ["O", 0.1594, 0.837, 0.9626], ["O", 0.8233, 0.1522, 0.6336], ["La", 0.656, 0.705, 0.668], ["O", 0.7894, 0.9558, 0.6846], ["Y", 0.2258, 0.4705, 0.7992], ["La", 0.1609, 0.6285, 0.865], ["La", 0.5198, 0.1029, 0.7367], ["O", 0.3283, 0.6852, 0.9654], ["O", 0.0853, 0.0017, 0.7478], ["La", 0.2507, 0.5431, 0.6657], ["O", 0.4979, 0.4919, 0.9637], ["O", 0.6715, 0.3481, 0.6332], ["O", 0.1321, 0.613, 0.8108], ["O", 0.484, 0.5062, 0.9015], ["O", 0.161, 0.8544, 0.8894], ["O", 0.5585, 0.8393, 0.9091], ["La", 0.4926, 0.3313, 0.6668], ["Y", 0.612, 0.9917, 0.662], ["O", 0.6621, 0.7202, 0.7421], ["Y", 0.1713, 0.1481, 0.9384], ["Y", 0.5395, 0.351, 0.9335], ["O", 0.6552, 0.7622, 0.8445]]}, "structure_after_r2scan": {"lattice_angstrom": [[9.228, 5.328, 0.0], [-9.228, 5.328, 0.0], [0.0, 0.0, 46.021]], "sites_fractional": [["Si", 0.0018, 0.5001, 0.5957], ["Si", 0.1647, 0.8313, 0.586], ["Si", 0.0039, 0.9995, 0.5963], ["Si", 0.1656, 0.3337, 0.5967], ["Si", 0.3365, 0.6712, 0.5945], ["Si", 0.3334, 0.1695, 0.5951], ["Si", 0.4986, 0.5013, 0.597], ["Si", 0.6649, 0.8349, 0.5952], ["Si", 0.4932, 0.997, 0.5952], ["Si", 0.6687, 0.3355, 0.5984], ["Si", 0.8305, 0.6653, 0.597], ["Si", 0.8299, 0.163, 0.5982], ["C", 0.1671, 0.6657, 0.5805], ["C", 0.3305, 0.0012, 0.5806], ["C", 0.1667, 0.1681, 0.5821], ["C", 0.3323, 0.5005, 0.5825], ["C", 0.5005, 0.836, 0.5807], ["C", 0.5018, 0.3355, 0.5829], ["C", 0.6657, 0.667, 0.5826], ["C", 0.8357, 0.0002, 0.5829], ["C", 0.6644, 0.1659, 0.5837], ["C", 0.8342, 0.5007, 0.5829], ["C", 0.9969, 0.8309, 0.5816], ["C", 0.9973, 0.3309, 0.583], ["Si", 0.1666, 0.6657, 0.5395], ["Si", 0.3335, 0.0008, 0.5394], ["Si", 0.1664, 0.1677, 0.5411], ["Si", 0.3336, 0.4997, 0.5413], ["Si", 0.5008, 0.8339, 0.5405], ["Si", 0.5007, 0.3345, 0.5416], ["Si", 0.666, 0.6659, 0.5414], ["Si", 0.8341, 0.0009, 0.5415], ["Si", 0.667, 0.1668, 0.5419], ["Si", 0.8325, 0.4993, 0.5416], ["Si", 0.9984, 0.8326, 0.5399], ["Si", 0.9986, 0.3319, 0.5416], ["C", 0.1667, 0.5, 0.5272], ["C", 0.3333, 0.8333, 0.5272], ["C", 0.1667, 1.0, 0.5272], ["C", 0.3333, 0.3333, 0.5272], ["C", 0.5, 0.6667, 0.5272], ["C", 0.5, 0.1667, 0.5272], ["C", 0.6667, 0.5, 0.5272], ["C", 0.8333, 0.8333, 0.5272], ["C", 0.6667, 1.0, 0.5272], ["C", 0.8333, 0.3333, 0.5272], ["C", 0.0, 0.6667, 0.5272], ["C", 0.0, 0.1667, 0.5272], ["Si", 0.1667, 0.5, 0.486], ["Si", 0.3333, 0.8333, 0.486], ["Si", 0.1667, 1.0, 0.486], ["Si", 0.3333, 0.3333, 0.486], ["Si", 0.5, 0.6667, 0.486], ["Si", 0.5, 0.1667, 0.486], ["Si", 0.6667, 0.5, 0.486], ["Si", 0.8333, 0.8333, 0.486], ["Si", 0.6667, 1.0, 0.486], ["Si", 0.8333, 0.3333, 0.486], ["Si", 0.0, 0.6667, 0.486], ["Si", 0.0, 0.1667, 0.486], ["C", 0.1667, 0.6667, 0.4723], ["C", 0.3333, 0.0, 0.4723], ["C", 0.1667, 0.1667, 0.4723], ["C", 0.3333, 0.5, 0.4723], ["C", 0.5, 0.8333, 0.4723], ["C", 0.5, 0.3333, 0.4723], ["C", 0.6667, 0.6667, 0.4723], ["C", 0.8333, 0.0, 0.4723], ["C", 0.6667, 0.1667, 0.4723], ["C", 0.8333, 0.5, 0.4723], ["C", 0.0, 0.8333, 0.4723], ["C", 0.0, 0.3333, 0.4723], ["Si", 0.1667, 0.6667, 0.4313], ["Si", 0.3333, 0.0, 0.4313], ["Si", 0.1667, 0.1667, 0.4313], ["Si", 0.3333, 0.5, 0.4313], ["Si", 0.5, 0.8333, 0.4313], ["Si", 0.5, 0.3333, 0.4313], ["Si", 0.6667, 0.6667, 0.4313], ["Si", 0.8333, 0.0, 0.4313], ["Si", 0.6667, 0.1667, 0.4313], ["Si", 0.8333, 0.5, 0.4313], ["Si", 0.0, 0.8333, 0.4313], ["Si", 0.0, 0.3333, 0.4313], ["C", 1.0, 0.5, 0.4178], ["C", 0.1667, 0.8333, 0.4178], ["C", 0.0, 0.0, 0.4178], ["C", 0.1667, 0.3333, 0.4178], ["C", 0.3333, 0.6667, 0.4178], ["C", 0.3333, 0.1667, 0.4178], ["C", 0.5, 0.5, 0.4178], ["C", 0.6667, 0.8333, 0.4178], ["C", 0.5, 1.0, 0.4178], ["C", 0.6667, 0.3333, 0.4178], ["C", 0.8333, 0.6667, 0.4178], ["C", 0.8333, 0.1667, 0.4178], ["Si", 1.0, 0.5, 0.3766], ["Si", 0.1667, 0.8333, 0.3766], ["Si", 0.0, 0.0, 0.3766], ["Si", 0.1667, 0.3333, 0.3766], ["Si", 0.3333, 0.6667, 0.3766], ["Si", 0.3333, 0.1667, 0.3766], ["Si", 0.5, 0.5, 0.3766], ["Si", 0.6667, 0.8333, 0.3766], ["Si", 0.5, 1.0, 0.3766], ["Si", 0.6667, 0.3333, 0.3766], ["Si", 0.8333, 0.6667, 0.3766], ["Si", 0.8333, 0.1667, 0.3766], ["C", 0.1667, 0.6667, 0.3629], ["C", 0.3333, 0.0, 0.3629], ["C", 0.1667, 0.1667, 0.3629], ["C", 0.3333, 0.5, 0.3629], ["C", 0.5, 0.8333, 0.3629], ["C", 0.5, 0.3333, 0.3629], ["C", 0.6667, 0.6667, 0.3629], ["C", 0.8333, 0.0, 0.3629], ["C", 0.6667, 0.1667, 0.3629], ["C", 0.8333, 0.5, 0.3629], ["C", 0.0, 0.8333, 0.3629], ["C", 0.0, 0.3333, 0.3629], ["H", 0.1667, 0.6667, 0.3397], ["H", 0.3333, 0.0, 0.3397], ["H", 0.1667, 0.1667, 0.3397], ["H", 0.3333, 0.5, 0.3397], ["H", 0.5, 0.8333, 0.3397], ["H", 0.5, 0.3333, 0.3397], ["H", 0.6667, 0.6667, 0.3397], ["H", 0.8333, 0.0, 0.3397], ["H", 0.6667, 0.1667, 0.3397], ["H", 0.8333, 0.5, 0.3397], ["H", 0.0, 0.8333, 0.3397], ["H", 0.0, 0.3333, 0.3397], ["Si", 0.9995, 0.503, 0.9997], ["Si", 0.165, 0.8338, 0.9988], ["Si", 0.995, 0.9938, 0.0], ["Si", 0.1701, 0.3325, 0.9986], ["Si", 0.3318, 0.6703, 0.0007], ["Si", 0.3402, 0.167, 0.0009], ["Si", 0.5012, 0.4958, 0.0001], ["Si", 0.6581, 0.8238, 0.0014], ["Si", 0.5033, 0.001, 0.9999], ["Si", 0.6718, 0.3338, 1.0], ["Si", 0.8297, 0.6657, 0.001], ["Si", 0.8333, 0.1637, 0.9979], ["C", 0.165, 0.6679, 0.0136], ["C", 0.3338, 0.9979, 0.0133], ["C", 0.1667, 0.164, 0.0124], ["C", 0.334, 0.5004, 0.0125], ["C", 0.4986, 0.8334, 0.0146], ["C", 0.5033, 0.3327, 0.0143], ["C", 0.6637, 0.6624, 0.0147], ["C", 0.8295, 0.9958, 0.0127], ["C", 0.6701, 0.1664, 0.0132], ["C", 0.8345, 0.5012, 0.0141], ["C", 0.9993, 0.832, 0.0136], ["C", 0.0013, 0.3329, 0.0116], ["Si", 0.1661, 0.6672, 0.0545], ["Si", 0.3332, 0.9991, 0.0544], ["Si", 0.1665, 0.166, 0.0542], ["Si", 0.3333, 0.5, 0.0542], ["Si", 0.4997, 0.8336, 0.055], ["Si", 0.5009, 0.3334, 0.0548], ["Si", 0.6658, 0.6654, 0.0551], ["Si", 0.8323, 0.9993, 0.0543], ["Si", 0.6676, 0.1665, 0.0543], ["Si", 0.8335, 0.5002, 0.0547], ["Si", 0.0002, 0.833, 0.0546], ["Si", 0.0001, 0.3332, 0.0538], ["C", 0.1667, 0.5, 0.0683], ["C", 0.3333, 0.8333, 0.0683], ["C", 0.1667, 1.0, 0.0683], ["C", 0.3333, 0.3333, 0.0683], ["C", 0.5, 0.6667, 0.0683], ["C", 0.5, 0.1667, 0.0683], ["C", 0.6667, 0.5, 0.0683], ["C", 0.8333, 0.8333, 0.0683], ["C", 0.6667, 1.0, 0.0683], ["C", 0.8333, 0.3333, 0.0683], ["C", 0.0, 0.6667, 0.0683], ["C", 0.0, 0.1667, 0.0683], ["Si", 0.1667, 0.5, 0.1094], ["Si", 0.3333, 0.8333, 0.1094], ["Si", 0.1667, 1.0, 0.1094], ["Si", 0.3333, 0.3333, 0.1094], ["Si", 0.5, 0.6667, 0.1094], ["Si", 0.5, 0.1667, 0.1094], ["Si", 0.6667, 0.5, 0.1094], ["Si", 0.8333, 0.8333, 0.1094], ["Si", 0.6667, 1.0, 0.1094], ["Si", 0.8333, 0.3333, 0.1094], ["Si", 0.0, 0.6667, 0.1094], ["Si", 0.0, 0.1667, 0.1094], ["C", 0.1667, 0.6667, 0.1231], ["C", 0.3333, 0.0, 0.1231], ["C", 0.1667, 0.1667, 0.1231], ["C", 0.3333, 0.5, 0.1231], ["C", 0.5, 0.8333, 0.1231], ["C", 0.5, 0.3333, 0.1231], ["C", 0.6667, 0.6667, 0.1231], ["C", 0.8333, 0.0, 0.1231], ["C", 0.6667, 0.1667, 0.1231], ["C", 0.8333, 0.5, 0.1231], ["C", 0.0, 0.8333, 0.1231], ["C", 0.0, 0.3333, 0.1231], ["Si", 0.1667, 0.6667, 0.1641], ["Si", 0.3333, 0.0, 0.1641], ["Si", 0.1667, 0.1667, 0.1641], ["Si", 0.3333, 0.5, 0.1641], ["Si", 0.5, 0.8333, 0.1641], ["Si", 0.5, 0.3333, 0.1641], ["Si", 0.6667, 0.6667, 0.1641], ["Si", 0.8333, 0.0, 0.1641], ["Si", 0.6667, 0.1667, 0.1641], ["Si", 0.8333, 0.5, 0.1641], ["Si", 0.0, 0.8333, 0.1641], ["Si", 0.0, 0.3333, 0.1641], ["C", 1.0, 0.5, 0.1777], ["C", 0.1667, 0.8333, 0.1777], ["C", 0.0, 0.0, 0.1777], ["C", 0.1667, 0.3333, 0.1777], ["C", 0.3333, 0.6667, 0.1777], ["C", 0.3333, 0.1667, 0.1777], ["C", 0.5, 0.5, 0.1777], ["C", 0.6667, 0.8333, 0.1777], ["C", 0.5, 1.0, 0.1777], ["C", 0.6667, 0.3333, 0.1777], ["C", 0.8333, 0.6667, 0.1777], ["C", 0.8333, 0.1667, 0.1777], ["Si", 1.0, 0.5, 0.2188], ["Si", 0.1667, 0.8333, 0.2188], ["Si", 0.0, 0.0, 0.2188], ["Si", 0.1667, 0.3333, 0.2188], ["Si", 0.3333, 0.6667, 0.2188], ["Si", 0.3333, 0.1667, 0.2188], ["Si", 0.5, 0.5, 0.2188], ["Si", 0.6667, 0.8333, 0.2188], ["Si", 0.5, 1.0, 0.2188], ["Si", 0.6667, 0.3333, 0.2188], ["Si", 0.8333, 0.6667, 0.2188], ["Si", 0.8333, 0.1667, 0.2188], ["C", 0.1667, 0.6667, 0.2325], ["C", 0.3333, 0.0, 0.2325], ["C", 0.1667, 0.1667, 0.2325], ["C", 0.3333, 0.5, 0.2325], ["C", 0.5, 0.8333, 0.2325], ["C", 0.5, 0.3333, 0.2325], ["C", 0.6667, 0.6667, 0.2325], ["C", 0.8333, 0.0, 0.2325], ["C", 0.6667, 0.1667, 0.2325], ["C", 0.8333, 0.5, 0.2325], ["C", 0.0, 0.8333, 0.2325], ["C", 0.0, 0.3333, 0.2325], ["H", 0.1667, 0.6667, 0.2558], ["H", 0.3333, 0.0, 0.2558], ["H", 0.1667, 0.1667, 0.2558], ["H", 0.3333, 0.5, 0.2558], ["H", 0.5, 0.8333, 0.2558], ["H", 0.5, 0.3333, 0.2558], ["H", 0.6667, 0.6667, 0.2558], ["H", 0.8333, 0.0, 0.2558], ["H", 0.6667, 0.1667, 0.2558], ["H", 0.8333, 0.5, 0.2558], ["H", 0.0, 0.8333, 0.2558], ["H", 0.0, 0.3333, 0.2558], ["Y", 0.1031, 0.7946, 0.7302], ["O", 0.4812, 0.0738, 0.686], ["Y", 0.648, 0.7227, 0.796], ["O", 0.5538, 0.0748, 0.8826], ["O", 0.1264, 0.08, 0.8502], ["O", 0.3377, 0.1555, 0.9059], ["La", 0.7594, 0.1305, 0.796], ["O", 0.2275, 0.5781, 0.9115], ["O", 0.8341, 0.6732, 0.6324], ["O", 0.7186, 0.5212, 0.6888], ["La", 0.086, 0.04, 0.7967], ["Y", 0.584, 0.8836, 0.8643], ["O", 0.872, 0.6036, 0.8519], ["O", 0.8425, 0.1563, 0.9618], ["La", 0.7823, 0.9396, 0.9337], ["La", 0.0066, 0.1351, 0.6648], ["O", 0.0222, 0.9897, 0.6313], ["O", 0.2904, 0.2756, 0.7879], ["O", 0.7614, 0.3352, 0.8185], ["Y", 0.728, 0.2976, 0.8666], ["O", 0.6252, 0.9514, 0.7526], ["Y", 0.6698, 0.5796, 0.8744], ["O", 0.8214, 0.6726, 0.9656], ["La", 0.8348, 0.9558, 0.735], ["O", 0.2205, 0.4136, 0.8489], ["O", 0.8354, 0.9349, 0.7896], ["La", 0.3539, 0.0284, 0.86], ["O", 0.9847, 0.9844, 0.9638], ["O", 0.7684, 0.0853, 0.8478], ["O", 0.9987, 0.5137, 0.9639], ["Y", 0.9965, 0.8371, 0.8618], ["O", 0.505, 0.3197, 0.8524], ["O", 0.3048, 0.8352, 0.7492], ["O", 0.6342, 0.7971, 0.9659], ["O", 0.0052, 0.1998, 0.7188], ["O", 0.0906, 0.7811, 0.6827], ["O", 0.7609, 0.2699, 0.7519], ["Y", 0.988, 0.3907, 0.7343], ["O", 0.7283, 0.4418, 0.9034], ["O", 0.0268, 0.5178, 0.6305], ["Y", 0.0001, 0.2094, 0.8558], ["O", 0.4222, 0.6741, 0.79], ["O", 0.3348, 0.6853, 0.6292], ["O", 0.0309, 0.4849, 0.6927], ["O", 0.0968, 0.8302, 0.8157], ["O", 0.3365, 0.1604, 0.6302], ["La", 0.3528, 0.8728, 0.9316], ["O", 0.37, 0.8158, 0.8467], ["O", 0.4739, 0.7665, 0.6863], ["O", 0.6968, 0.5469, 0.7915], ["O", 0.4595, 0.9834, 0.6298], ["Y", 0.264, 0.9758, 0.6611], ["O", 0.489, 0.2823, 0.7443], ["La", 0.7054, 0.5015, 0.7389], ["Y", 0.4343, 0.6083, 0.9356], ["O", 0.9498, 0.3626, 0.8799], ["O", 0.1787, 0.3254, 0.9622], ["O", 0.164, 0.3321, 0.6325], ["La", 0.4298, 0.6866, 0.7349], ["Y", 0.9119, 0.5613, 0.663], ["Y", 0.3124, 0.3073, 0.8761], ["La", 0.0182, 0.3585, 0.9313], ["O", 0.0819, 0.1995, 0.9031], ["La", 0.9383, 0.651, 0.9311], ["Y", 0.3042, 0.8052, 0.799], ["Y", 0.9144, 0.5717, 0.806], ["O", 0.4534, 0.0528, 0.8044], ["O", 0.6523, 0.8383, 0.6304], ["O", 0.2368, 0.1328, 0.6867], ["O", 0.3949, 0.4617, 0.6973], ["La", 0.5173, 0.2983, 0.8007], ["O", 0.684, 0.34, 0.9651], ["O", 0.8415, 0.7803, 0.8986], ["O", 0.356, 0.1744, 0.9653], ["O", 0.5076, 0.0015, 0.9645], ["O", 0.0075, 0.2329, 0.8057], ["O", 0.9557, 0.5952, 0.753], ["O", 0.4973, 0.5043, 0.6329], ["La", 0.2557, 0.2654, 0.7307], ["O", 0.2082, 0.4609, 0.7502], ["O", 0.1606, 0.8375, 0.9624], ["O", 0.8211, 0.1468, 0.634], ["La", 0.656, 0.6959, 0.6673], ["O", 0.786, 0.9439, 0.685], ["Y", 0.2217, 0.44, 0.7993], ["La", 0.158, 0.5972, 0.8655], ["La", 0.5162, 0.0779, 0.736], ["O", 0.3306, 0.6845, 0.9654], ["O", 0.0731, 0.9696, 0.7466], ["La", 0.2468, 0.5369, 0.6649], ["O", 0.5003, 0.4853, 0.9643], ["O", 0.677, 0.3486, 0.6338], ["O", 0.1246, 0.5782, 0.8112], ["O", 0.4744, 0.4761, 0.9031], ["O", 0.1528, 0.8194, 0.8883], ["O", 0.5525, 0.8133, 0.9091], ["La", 0.4873, 0.3223, 0.6664], ["Y", 0.6068, 0.9791, 0.6612], ["O", 0.6575, 0.6971, 0.7424], ["Y", 0.1737, 0.1293, 0.9394], ["Y", 0.5372, 0.3346, 0.9347], ["O", 0.6473, 0.731, 0.8441]]}, "definitions": "The barrier for holes is the channel's valence edge less the insulator's, and that for electrons is the insulator's conduction edge less the channel's. By our own rule, the glass's valence edge passes over one filled level for every 20 anions, which in oxides usually puts it 0.2 to 0.7 eV under the highest, and with nitrogen can put it further. Its conduction edge passes over up to as many empty levels that are spread over fewer than ten atoms.", "notes_on_the_results": {"caveats": ["Half or more of this design's stacks partly crystallised, so its mean barriers aren't those of a wholly amorphous insulator."]}, "run_times": ["r²SCAN and HSE06 on the channel's crystal (8 atoms): 8 s on 16 vCPUs (Intel Xeon).", "melt, quench and vibrations of the glass with PET-MAD, 6 runs (95 atoms): 1,310 to 1,797 s each on 4 vCPUs (AMD EPYC).", "r²SCAN relaxation of the glass in the DFT code, 6 runs (95 atoms): 314 to 618 s each on 16 vCPUs (AMD EPYC, Intel Xeon).", "levels of the glass in the DFT code, once with HSE06 and twice with dielectric-dependent PBE0, 6 runs (95 atoms): 247 to 301 s each on 16 vCPUs (AMD EPYC).", "melt and quench of the insulator on the channel with PET-MAD, 10 runs (270 atoms): 1,211 to 9,970 s each on 16 vCPUs (AMD EPYC).", "r²SCAN relaxation of the stack in the DFT code, 10 runs (366 atoms): 231 to 517 s each on 16 vCPUs (AMD EPYC, Intel Xeon)."]}